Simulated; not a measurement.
{"formula": "TlBiS2", "space_group": "R-3m", "property": "point defect", "of": {"defect": "S vacancy"}, "method": {"name": "r²SCAN+rVV10 supercell at one k-point, searched from several starting structures in PBEsol, corrected for its size, and set against HSE06's band edges", "program": "VASP 6.6.1, with our DFT code for the band edges and the permittivity, and pydefect 0.10.1 for the correction", "known_error": "Seven anion vacancies' levels were 0.6 eV from measured ones on average; formation energies were 0.5 eV off for Schottky and Frenkel pairs, nearly all in halides, and a like calculation of neutral oxygen vacancies was 0.8 eV off."}, "notes": ["Charges from +2 to 0 were calculated, in a supercell of 48 atoms whose images lie 11.3 Å apart. There, at one mean-value k-point, away from Γ, VASP relaxed seven defect structures with PBEsol, and then, with r²SCAN+rVV10, the best at each charge that the defect held. A relaxation stops, often at its first step in the second functional, once it is predicted to gain under 4 meV more in the first or 8 meV in the second, and that gain is counted. One that runs out of steps may have up to 50 meV left. The size correction (after Kumagai and Oba) uses a static permittivity of 63 to 101 by axis.", "The remaining notes are on the crystal's structure and ground state.", "The ground state's two gaps alone don't show whether spin–orbit coupling has inverted the bands.", "Without spin–orbit coupling, the gap in r²SCAN+rVV10 of a compound of Pb, Bi or Po can be far wider than the real one, as it is in PbTe and Bi₂Te₃.", "With spin–orbit coupling a gap in r²SCAN+rVV10 is usually too narrow, unless the bands are inverted, so it needn't be nearer the real one than the gap without."], "caution": "Some of these results are doubtful; see the notes after them.", "values": {"host_band_gap_eV": 0.83, "stable_charges": [2, 0], "further_charges_may_be_stable": true, "transition_levels": [{"charges": "+2/0", "above_valence_band_eV": 0.53, "below_conduction_band_eV": 0.3}], "formation_energy_with_fermi_level_at_valence_band_top_eV": {"+2": 0.05, "+1": 0.68, "0": 1.11}, "formation_energy_with_fermi_level_in_mid_gap_eV": 0.89, "growth_for_these_energies": {"favours_the_defect": "most", "chemical_potentials_from_elements_at_0_K_eV": {"S": -0.88}, "in_equilibrium_with": ["elemental Bi", "solid Tl₄Bi₂S₅ from the Materials Project"]}, "opposite_growth": {"chemical_potentials_from_elements_at_0_K_eV": {"S": 0.0}, "in_equilibrium_with": ["elemental S"], "adds_to_formation_energy_eV": 0.88}, "capture_of_a_carrier": {"charge_before": 0, "captures": "hole", "zero_phonon_line_eV": 0.44, "relaxation_energy_eV": 0.45, "mean_phonon_energy_meV": 15, "huang_rhys_factor": 30.4, "classical_barrier_to_nonradiative_capture_eV": 0.0, "emission_peak_if_radiative_eV": null, "emission_width_at_300_K_eV": null}}, "structure": {"cell": {"a": 4.095, "c": 22.098}, "sites": [["Tl", "3a", 0, 0, 0], ["Bi", "3b", 0, 0, 0.5], ["S", "6c", 0, 0, 0.2376]], "relaxed_in": "r²SCAN+rVV10", "starting_structure": "a measured one from the Crystallography Open Database"}, "ground_state": {"method": "r²SCAN+rVV10", "program": "our DFT code", "energy_above_hull_meV_per_atom": 0, "magnetic_order": "none"}, "notes_on_the_results": {"notes": ["Aligned by the mean electrostatic potential, HSE06's valence-band top lies 0.15 eV below r²SCAN+rVV10's, and its conduction-band bottom 0.07 eV above r²SCAN+rVV10's, whose gap is 0.61 eV with the supercell's settings. These values leave out spin–orbit coupling, which narrows the ground state's gap by 0.52 eV. Unless it is said below, a deep level stays put while those edges move, so its depth changes by that edge's shift.", "The level (+2/0) takes more than one electron at once, but there the charge +1 lies 0.09 eV higher, so near that a negative U isn't shown.", "At a charge of +2, its 3 nearest Bi (at first 2.84 Å away) move about 0.05 Å outwards, and its 3 nearest Tl (at first 3.17 Å away) move about 0.05 Å inwards. At a charge of 0, its 3 nearest Bi (at first 2.84 Å away) move about 0.2 Å inwards, and its 3 nearest Tl (at first 3.17 Å away) move by under 0.05 Å on average.", "At a charge of 0 the defect can capture a hole from the valence-band top, which frees 0.44 eV. The atoms then move, by 4.9 amu^½ Å in mass-weighted distance, and give 0.45 eV to phonons, which is more than that, so it gives off no light. Of that relaxation, 0.11 eV is the correction for the cell's size, mostly for the ions' polarisation beyond it. The motion and its forces are only those within the cell. By the forces that set off that motion, the phonons' mean energy is 15 meV, and so the Huang–Rhys factor is 30. The two states' parabolas cross 0.00 eV up, which is the classical barrier to capture without light. Any error in HSE06's gap passes into these energies. This capture is at the level (+1/0), 0.44 eV above the valence-band top and 0.40 eV below the conduction-band bottom. That isn't among the levels above, since the state at a charge of +1 misses being stable by 0.09 eV where it comes nearest. In that state, with one unpaired electron and 73% of the atoms' spin on three Bi and three S, its 3 nearest Bi (at first 2.84 Å away) move about 0.05 Å inwards, and its 3 nearest Tl (at first 3.17 Å away) move by under 0.05 Å on average. Stiff modes rule the phonons' mean energy, so the Huang–Rhys factor is a lower bound. In our tests in GaN, this method's emission peaks were 0.15 to 0.9 eV too low.", "No run was made at a negative charge, since the search stops where PBEsol shows no level of the defect's own for more electrons, so such a state isn't ruled out."]}, "run_times": {"this_property": ["Our DFT code, r²SCAN single point, 2 runs (4 atoms): 3 s (100 k-points) and 3 s (392 k-points) on 4 vCPUs (AMD EPYC).", "Our DFT code, r²SCAN single point with band energies, 2 runs (4 atoms, 256 k-points): 3 s (bands at 14 k-points) and 5 s (bands at 150 k-points) on 4 vCPUs (AMD EPYC).", "Our DFT code, HSE06 single point with band energies (4 atoms, 196 k-points, bands at 1 k-point): 44 s on 16 vCPUs (Intel Xeon).", "Our DFT code, r²SCAN single point with band energies (4 atoms, 196 k-points, bands at 4 k-points): 7 s on 4 vCPUs (Intel Xeon).", "Our DFT code, r²SCAN DFPT Γ-point phonons, permittivity and Born charges with their ground state (4 atoms, 392 k-points, further k-points of its own for the field's response): 30 s on 16 vCPUs (Intel Xeon).", "Our DFT code, r²SCAN DFPT Γ-point phonons with their ground state (4 atoms, 1,728 k-points): 38 s on 16 vCPUs (Intel Xeon).", "pydefect, finite-size charge corrections, 8 runs: 2 to 3 s each on 4 vCPUs (AMD EPYC), summing to 19 s.", "Its runs, timed or not, include those on the perfect crystal, and any on an element, but not those behind its hull of competing phases."]}}